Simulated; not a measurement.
{"formula": "RaCuSF", "space_group": "P4/nmm", "property": "spin–orbit splittings at the band edges", "method": {"name": "r²SCAN with spin–orbit coupling", "program": "dft", "known_error": "In our tests on 11 semiconductors with no atom heavier than tellurium, r²SCAN's split-off energies were typically 5% under the measured ones (in Carrier and Wei, arXiv:cond-mat/0403409), while its gaps are usually too narrow, and its spin splittings have had only one test against measurement (Sakano et al., arXiv:1205.3005)."}, "notes": ["The bands, and so the gap, were made self-consistent with spin–orbit coupling, with no atom moved.", "The crystal has an inversion, which with time reversal keeps every level twofold, so no band's spins are split.", "The remaining notes are on the crystal's structure and ground state.", "Nearly all the compounds of Ra from which the hull is built are copies of like elements' compounds, so a missing competing phase is likelier than usual.", "r²SCAN puts Cu's and Ag's filled d levels too high, so such a compound's gap is typically 0.6 to 1.1 eV too narrow, and can close."], "values": {"r²SCAN_gap_without_the_coupling_eV": 1.81, "r²SCAN_gap_with_the_coupling_eV": 1.81, "valence_top_at": "Γ", "conduction_bottom_at": "Γ", "valence_spin_splitting_meV": 0, "valence_spin_splitting_coefficient_α_eV_Å": 0, "conduction_spin_splitting_meV": 0, "conduction_spin_splitting_coefficient_α_eV_Å": 0}, "structure": {"origin_choice": 2, "cell": {"a": 4.173, "c": 9.299}, "sites": [["Ra", "2c", 0.25, 0.25, 0.3169], ["Cu", "2a", 0.75, 0.25, 0], ["S", "2c", 0.25, 0.25, 0.8646], ["F", "2b", 0.75, 0.25, 0.5]], "relaxed_in": "r²SCAN", "starting_structure": "a guess, made by putting other elements into another crystal's structure, with its cell estimated from like compounds, by learned potentials and a fit to DFT's volumes"}, "ground_state": {"method": "r²SCAN", "program": "dft", "energy_above_hull_meV_per_atom": 17, "magnetic_order": "none"}, "notes_on_the_results": {"notes": ["Without the coupling, neither edge is a threefold level that lies clear of the other bands, so no split-off energy is given."]}, "run_times": {"this_property": ["r²SCAN+SOC single point with band energies (8 atoms, 64 k-points, with a search for the band edges over many further k-points): 45 s on 16 vCPUs (AMD EPYC)."]}}